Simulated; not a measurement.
{"series": "Ions by the loss of H from CH2FX, in the gas", "what_changes": "the ligand X", "about": "These values are gathered from the members' own records, and the series may have further members that aren't given here. A pair of members is compared in the methods that have both. The methods disagree on it if two put it in opposite orders, each by more than any stated margin, and it's otherwise too close to tell if one is within that margin. Signs are counted likewise. A percentage is null where the mean size is within the margin. Agreement between methods doesn't show that they're right.", "quantities": [{"quantity": "the threshold at 0 K of dissociative attachment, with the electron on what is lost, in eV", "methods_and_checks": ["A threshold is the least energy that an electron has to bring for the parts at rest, with no barrier or resonance calculated, and a negative one means that the step gives out energy. Single points in PySCF, in a triple-zeta basis with diffuse functions (quadruple zeta for CCSD(T)), on ωB97X-D3(BJ) structures, with a shared spin–orbit shift and, unless the value is vertical, zero-point energy. A member may never have been made. Each ion has the lowest form that any start reached. Other isomers weren't searched for, and may lie lower. Thresholds of attachment aren't checked against measurements."], "members": [{"member": "e⁻ + CH2FCl → CHFCl + H⁻ (X = Cl)", "ωB97M-V": 3.42, "PBE0-D3(BJ)": 3.42, "r²SCAN-D4": 3.27, "B2GP-PLYP-D3(BJ)": 3.59, "CCSD(T)": 3.48}, {"member": "e⁻ + CH2FBr → CHFBr + H⁻ (X = Br)", "ωB97M-V": 3.45, "PBE0-D3(BJ)": 3.46, "r²SCAN-D4": 3.3, "B2GP-PLYP-D3(BJ)": 3.63, "CCSD(T)": 3.51}, {"member": "e⁻ + CH2FI → CHFI + H⁻ (X = I)", "ωB97M-V": 3.44, "PBE0-D3(BJ)": 3.45, "r²SCAN-D4": 3.29, "B2GP-PLYP-D3(BJ)": 3.61, "CCSD(T)": 3.48}], "agreement": {"margin": 0.05, "all methods": {"on_each_member's_sign": {"agree": 3, "disagree": 0}, "on_each_pair's_order": {"agree": 0, "disagree": 0, "too_close_to_tell": 3}}, "PBE0-D3(BJ) against ωB97M-V": {"on_each_member's_sign": {"agree": 3, "disagree": 0}, "on_each_pair's_order": {"agree": 0, "disagree": 0, "too_close_to_tell": 3}, "mean_difference": 0.00667, "mean_absolute_difference_as_percent_of_the_mean_size": 0.2, "mean_absolute_difference_in_changes_between_members_as_percent_of_their_mean_size": null}, "r²SCAN-D4 against ωB97M-V": {"on_each_member's_sign": {"agree": 3, "disagree": 0}, "on_each_pair's_order": {"agree": 0, "disagree": 0, "too_close_to_tell": 3}, "mean_difference": -0.15, "mean_absolute_difference_as_percent_of_the_mean_size": 4.4, "mean_absolute_difference_in_changes_between_members_as_percent_of_their_mean_size": null}, "B2GP-PLYP-D3(BJ) against ωB97M-V": {"on_each_member's_sign": {"agree": 3, "disagree": 0}, "on_each_pair's_order": {"agree": 0, "disagree": 0, "too_close_to_tell": 3}, "mean_difference": 0.173, "mean_absolute_difference_as_percent_of_the_mean_size": 5.0, "mean_absolute_difference_in_changes_between_members_as_percent_of_their_mean_size": null}, "CCSD(T) against ωB97M-V": {"on_each_member's_sign": {"agree": 3, "disagree": 0}, "on_each_pair's_order": {"agree": 0, "disagree": 0, "too_close_to_tell": 3}, "mean_difference": 0.0533, "mean_absolute_difference_as_percent_of_the_mean_size": 1.6, "mean_absolute_difference_in_changes_between_members_as_percent_of_their_mean_size": null}}}, {"quantity": "the threshold at 0 K of dissociative ionisation, in eV", "methods_and_checks": ["A threshold is the least energy that an electron has to bring for the parts at rest, with no barrier or resonance calculated, and a negative one means that the step gives out energy. Single points in PySCF, in a triple-zeta basis with diffuse functions (quadruple zeta for CCSD(T)), on ωB97X-D3(BJ) structures, with a shared spin–orbit shift and, unless the value is vertical, zero-point energy. A member may never have been made. Each ion has the lowest form that any start reached. Other isomers weren't searched for, and may lie lower. The check that follows covers only the members that are marked as within it. On 16 measured thresholds of dissociative ionisation (of halomethanes, three hydrides and three carbonyls), ωB97M-V is off by a mean of 0.25 eV (2.1%), which passes the limit of 3% that was set beforehand, as do its trends."], "members": [{"member": "e⁻ + CH2FCl → CHFCl⁺ + H + 2 e⁻ (X = Cl)", "note": "It's within the check.", "ωB97M-V": 12.51, "PBE0-D3(BJ)": 12.51, "r²SCAN-D4": 12.47, "B2GP-PLYP-D3(BJ)": 12.52, "CCSD(T)": 12.62}, {"member": "e⁻ + CH2FBr → CHFBr⁺ + H + 2 e⁻ (X = Br)", "note": "It's within the check.", "ωB97M-V": 12.45, "PBE0-D3(BJ)": 12.42, "r²SCAN-D4": 12.38, "B2GP-PLYP-D3(BJ)": 12.43, "CCSD(T)": 12.53}, {"member": "e⁻ + CH2FI → CHFI⁺ + H + 2 e⁻ (X = I)", "note": "It's within the check.", "ωB97M-V": 12.27, "PBE0-D3(BJ)": 12.2, "r²SCAN-D4": 12.15, "B2GP-PLYP-D3(BJ)": 12.19, "CCSD(T)": 12.26}], "agreement": {"margin": 0.05, "all methods": {"on_each_member's_sign": {"agree": 3, "disagree": 0}, "on_each_pair's_order": {"agree": 3, "disagree": 0}}, "PBE0-D3(BJ) against ωB97M-V": {"on_each_member's_sign": {"agree": 3, "disagree": 0}, "on_each_pair's_order": {"agree": 3, "disagree": 0}, "mean_difference": -0.0333, "mean_absolute_difference_as_percent_of_the_mean_size": 0.3, "mean_absolute_difference_in_changes_between_members_as_percent_of_their_mean_size": 29.2}, "r²SCAN-D4 against ωB97M-V": {"on_each_member's_sign": {"agree": 3, "disagree": 0}, "on_each_pair's_order": {"agree": 3, "disagree": 0}, "mean_difference": -0.0767, "mean_absolute_difference_as_percent_of_the_mean_size": 0.6, "mean_absolute_difference_in_changes_between_members_as_percent_of_their_mean_size": 33.3}, "B2GP-PLYP-D3(BJ) against ωB97M-V": {"on_each_member's_sign": {"agree": 3, "disagree": 0}, "on_each_pair's_order": {"agree": 3, "disagree": 0}, "mean_difference": -0.03, "mean_absolute_difference_as_percent_of_the_mean_size": 0.3, "mean_absolute_difference_in_changes_between_members_as_percent_of_their_mean_size": 37.5}, "CCSD(T) against ωB97M-V": {"on_each_member's_sign": {"agree": 3, "disagree": 0}, "on_each_pair's_order": {"agree": 3, "disagree": 0}, "mean_difference": 0.06, "mean_absolute_difference_as_percent_of_the_mean_size": 0.5, "mean_absolute_difference_in_changes_between_members_as_percent_of_their_mean_size": 50.0}}}, {"quantity": "the threshold at 0 K of dissociative attachment, with the electron on what remains, in eV", "methods_and_checks": ["A threshold is the least energy that an electron has to bring for the parts at rest, with no barrier or resonance calculated, and a negative one means that the step gives out energy. Single points in PySCF, in a triple-zeta basis with diffuse functions (quadruple zeta for CCSD(T)), on ωB97X-D3(BJ) structures, with a shared spin–orbit shift and, unless the value is vertical, zero-point energy. A member may never have been made. Each ion has the lowest form that any start reached. Other isomers weren't searched for, and may lie lower. Thresholds of attachment aren't checked against measurements."], "members": [{"member": "e⁻ + CH2FCl → CHFCl⁻ + H (X = Cl)", "ωB97M-V": 3.03, "PBE0-D3(BJ)": 3.09, "r²SCAN-D4": 3.01, "B2GP-PLYP-D3(BJ)": 3.07, "CCSD(T)": 3.06}, {"member": "e⁻ + CH2FBr → CHFBr⁻ + H (X = Br)", "ωB97M-V": 2.83, "PBE0-D3(BJ)": 2.87, "r²SCAN-D4": 2.79, "B2GP-PLYP-D3(BJ)": 2.86, "CCSD(T)": 2.84}, {"member": "e⁻ + CH2FI → CHFI⁻ + H (X = I)", "ωB97M-V": 2.61, "PBE0-D3(BJ)": 2.64, "r²SCAN-D4": 2.56, "B2GP-PLYP-D3(BJ)": 2.65, "CCSD(T)": 2.63}], "agreement": {"margin": 0.05, "all methods": {"on_each_member's_sign": {"agree": 3, "disagree": 0}, "on_each_pair's_order": {"agree": 3, "disagree": 0}}, "PBE0-D3(BJ) against ωB97M-V": {"on_each_member's_sign": {"agree": 3, "disagree": 0}, "on_each_pair's_order": {"agree": 3, "disagree": 0}, "mean_difference": 0.0433, "mean_absolute_difference_as_percent_of_the_mean_size": 1.5, "mean_absolute_difference_in_changes_between_members_as_percent_of_their_mean_size": 7.1}, "r²SCAN-D4 against ωB97M-V": {"on_each_member's_sign": {"agree": 3, "disagree": 0}, "on_each_pair's_order": {"agree": 3, "disagree": 0}, "mean_difference": -0.0367, "mean_absolute_difference_as_percent_of_the_mean_size": 1.3, "mean_absolute_difference_in_changes_between_members_as_percent_of_their_mean_size": 7.1}, "B2GP-PLYP-D3(BJ) against ωB97M-V": {"on_each_member's_sign": {"agree": 3, "disagree": 0}, "on_each_pair's_order": {"agree": 3, "disagree": 0}, "mean_difference": 0.0367, "mean_absolute_difference_as_percent_of_the_mean_size": 1.3, "mean_absolute_difference_in_changes_between_members_as_percent_of_their_mean_size": 2.4}, "CCSD(T) against ωB97M-V": {"on_each_member's_sign": {"agree": 3, "disagree": 0}, "on_each_pair's_order": {"agree": 3, "disagree": 0}, "mean_difference": 0.02, "mean_absolute_difference_as_percent_of_the_mean_size": 0.7, "mean_absolute_difference_in_changes_between_members_as_percent_of_their_mean_size": 4.8}}}]}